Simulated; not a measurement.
{"formula": "Na4Y3BiTe8", "space_group": "R-3m", "property": "orbital make-up of the electronic states", "method": {"name": "r²SCAN+rVV10, with Löwdin's projections of the states", "program": "our DFT code", "known_error": "In our tests on 61 crystals, our DFT code and VASP agreed within 0.05 eV on a centre and 1 point on a share nine times in ten, but another choice of orbitals often changes a share by 10 to 60% of itself, and typically moves a centre by 0.1 eV, or by 0.3 for an early metal's d and 0.7 for a metal's p."}, "notes": ["Our DFT code projects the states on free atoms' orbitals, made orthogonal by Löwdin's method, and our own script averages over energy, so counts and shares are approximate.", "A shell's centre is the mean energy of the middle 80% of its filled states, over all its element's atoms, and its marks are the means around their 10% and 90% points. Its count includes its share of the bonds, so a formally empty shell has one too.", "Energies are from the valence-band top, and states are counted down to −17 eV. A shell may have gaps between its marks, so its centre is a mean and needn't be a level. Weight in a distant band can pull a mark far out, and the centre too.", "The shares of the highest filled and the lowest empty state are means over any states that are degenerate with them. Those within 0.3 eV can differ, since a flatter band nearby can outweigh that state.", "The rest of the states lies in shells that aren't named, such as most elements' outer s, or in no orbital, as between the atoms. Most metals' empty p shells aren't projected on, so their neighbours' counts and shares take in part of that weight.", "The d shell of Y is wide enough to take in part of the neighbours' states, so its weight in the filled states can be too high.", "These states are calculated without spin–orbit coupling, which would split Bi 6p and Te 5p.", "The remaining notes are on the crystal's structure and ground state.", "Without spin–orbit coupling, the gap in r²SCAN+rVV10 of a compound of Pb, Bi or Po can be far wider than the real one, as it is in PbTe and Bi₂Te₃.", "With spin–orbit coupling a gap in r²SCAN+rVV10 is usually too narrow, so it needn't be nearer the real one than the gap without."], "structure": {"cell": {"a": 8.84, "c": 22.301}, "sites": [["Na", "3a", 0, 0, 0], ["Na", "9e", 0.5, 0, 0], ["Y", "9d", 0.5, 0, 0.5], ["Bi", "3b", 0, 0, 0.5], ["Te", "6c", 0, 0, 0.2449], ["Te", "18h", 0.165, 0.835, 0.0876]], "relaxed_in": "r²SCAN+rVV10", "starting_structure": "a calculated one from the Alexandria database"}, "values": {"filled_shells": {"Y 4d": {"electrons_per_atom": 1.8, "centre_eV": null, "lower_mark_eV": null, "upper_mark_eV": -0.9}, "Bi 6s": {"electrons_per_atom": 2.0, "centre_eV": -10.37, "lower_mark_eV": -12.0, "upper_mark_eV": -3.8}, "Bi 6p": {"electrons_per_atom": 2.4, "centre_eV": null, "lower_mark_eV": null, "upper_mark_eV": -1.6}, "Te 5s": {"electrons_per_atom": 1.8, "centre_eV": -10.13, "lower_mark_eV": -10.7, "upper_mark_eV": -8.9}, "Te 5p": {"electrons_per_atom": 4.8, "centre_eV": -1.64, "lower_mark_eV": -3.1, "upper_mark_eV": -0.5}}, "shares_within_0.3_eV_of_the_valence_band_top_percent": {"Te 5p": 93, "Y 4d": 3, "Bi 6s": 1, "Bi 6p": 1, "the rest": 2}, "shares_within_0.3_eV_of_the_conduction_band_bottom_percent": {"Y 4d": 53, "Bi 6p": 20, "Te 5p": 10, "Te 5s": 3, "the rest": 14}, "shares_of_the_highest_filled_state_percent": {"Te 5p": 97, "Bi 6p": 2, "the rest": 1}, "shares_of_the_lowest_empty_state_percent": {"Bi 6p": 56, "Te 5p": 13, "Te 5s": 8, "the rest": 23}}, "ground_state": {"method": "r²SCAN+rVV10", "program": "our DFT code", "energy_above_hull_meV_per_atom": 4, "magnetic_order": "none"}, "notes_on_the_results": {"notes": ["Part of Y 4d lies far down, among the s bands, which pull its lower mark down to −8.6 eV, and can pull its centre too, which comes out at −2.34 eV, so neither is given as a value.", "Part of Bi 6p lies far down, among the s bands, which pull its lower mark down to −9.0 eV, and can pull its centre too, which comes out at −3.54 eV, so neither is given as a value."]}, "run_times": {"this_property": ["Our DFT code, r²SCAN+rVV10 single point with density of states (16 atoms, 4×4×4 k-mesh, 8×8×8 k-mesh for the density of states): 43 s on 16 vCPUs (Intel Xeon)."]}}